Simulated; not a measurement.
{"formula": "Ba3ZnON2", "space_group": "P4/mmm", "property": "point defect", "of": {"defect": "C on N's site"}, "method": {"name": "DD-RSH-CAM supercell at one k-point, with the atoms held where r²SCAN left them after a search in PBEsol, and corrected for its size", "program": "VASP 6.6.1, with our DFT code for the band gap and the permittivities, and pydefect 0.10.1 for the correction", "known_error": "Four deep acceptors' levels were 0.4 to 1.2 eV deeper than measured."}, "notes": ["Charges from +1 to −1 were calculated, in a supercell of 56 atoms whose images lie 11.6 Å apart. There, at one mean-value k-point, away from Γ, VASP relaxed ten defect structures with PBEsol, and then, with r²SCAN, the best at each charge that the defect held. A relaxation stops, often at its first step in the second functional, once it is predicted to gain under 4 meV more in the first or 8 meV in the second, and that gain is counted. One that runs out of steps may have up to 50 meV left. The size correction (after Kumagai and Oba) uses a static permittivity of 53 to 56 by axis.", "Each charge's spin was chosen at a k-point that splits degenerate levels, and in PBEsol unless another came close there, so a higher one may be the true one. Only the nearest neighbours are listed, so longer bonds may be left out.", "In our tests on nine oxides of Zn, Cd or main-group metals, DD-RSH-CAM's gap was always wider than the measured one, by 0.7 eV on average. So this gap may be too wide, and levels may lie nearer one edge or both than is given."], "values": {"host_band_gap_eV": 1.77, "stable_charges": [1, 0, -1], "transition_levels": [{"charges": "+1/0", "above_valence_band_eV": 0.87, "below_conduction_band_eV": 0.9}, {"charges": "0/-1", "above_valence_band_eV": 1.23, "below_conduction_band_eV": 0.54}]}, "structure": {"cell": {"a": 4.107, "c": 9.167}, "sites": [["Ba", "1a", 0, 0, 0], ["Ba", "2h", 0.5, 0.5, 0.2818], ["Zn", "1b", 0, 0, 0.5], ["O", "1c", 0.5, 0.5, 0], ["N", "2g", 0, 0, 0.3011]], "relaxed_in": "r²SCAN", "starting_structure": "a calculated one from the Materials Project"}, "ground_state": {"method": "r²SCAN", "program": "our DFT code", "energy_above_hull_meV_per_atom": 9, "magnetic_order": "none"}, "notes_on_the_results": {"notes": ["VASP then ran DD-RSH-CAM on three of the defect's structures and on the perfect cell, with the atoms held. Those are the states that were stable in r²SCAN or might become so, and the hybrid hasn't tested any other charge. The valence-band top is the perfect cell's highest level, moved by r²SCAN's step from its k-point to the true top, and the gap of 1.8 eV is DD-RSH-CAM's by our DFT code. DD-RSH-CAM's share of exact exchange falls from 100% at short range to 17% at long range, which is the inverse of the crystal's electronic permittivity, and is half way between at 0.4 Å.", "As the Fermi level rises through the gap, the defect's charge goes from +1 to 0, then −1. (+1/0) lies 0.87 eV above the valence-band top and 0.90 eV below the conduction-band bottom. (0/−1) lies 1.23 eV above the valence-band top and 0.54 eV below the conduction-band bottom.", "Counting from the valence-band top, the study from r²SCAN's energies, in HSE06's gap of 1.3 eV, has (+1/0) at 0.57 eV; (0/−1) at 0.82 eV. That puts (+1/0) 0.73 eV and (0/−1) 0.47 eV below HSE06's conduction-band bottom.", "At a charge of −1, it has 1 Zn at 1.83 Å, where N had 1 Zn at 1.82 Å, and lies 0.3 Å off the site. At a charge of 0, with one unpaired electron and 58% of the atoms' spin on one C, it has 1 Zn at 1.86 Å, where N had 1 Zn at 1.82 Å. At a charge of +1, with two unpaired electrons and 51% of the atoms' spin on one C, it has 1 Zn at 1.87 Å, where N had 1 Zn at 1.82 Å.", "The remaining notes are on the crystal's structure and ground state.", "At its size, the gap in r²SCAN is typically 20 to 40% too narrow, by our tests, and can be under half the real one."]}, "run_times": {"this_property": ["Our DFT code, r²SCAN DFPT permittivity and Born charges with their ground state (7 atoms, 256 k-points, further k-points of its own for the field's response): 26 s on 16 vCPUs (AMD EPYC).", "Our DFT code, RPA@r²SCAN dielectric matrix at one q-point with its ground state (7 atoms, 4 k-points, 645 empty bands, 150 eV screening cutoff): 11 s on 16 vCPUs (Intel Xeon).", "Our DFT code, DD-RSH-CAM single point (7 atoms, 147 k-points): 44 s on 16 vCPUs (Intel Xeon).", "Our DFT code, DD-RSH-CAM's screened stand-in single point with band energies (7 atoms, 147 k-points, bands at 2 k-points): 76 s on 16 vCPUs (Intel Xeon).", "Our DFT code, r²SCAN single point (7 atoms, 64 k-points): 7 s on 4 vCPUs (Intel Xeon).", "Our DFT code, HSE06 single point with band energies (7 atoms, 147 k-points, bands at 2 k-points): 57 s on 16 vCPUs (Intel Xeon).", "Our DFT code, r²SCAN single point with band energies (7 atoms, 128 k-points, bands at 4 k-points): 9 s on 4 vCPUs (Intel Xeon).", "Our DFT code, r²SCAN DFPT Γ-point phonons, permittivity and Born charges with their ground state (7 atoms, 256 k-points, further k-points of its own for the field's response): 50 s on 16 vCPUs (AMD EPYC).", "Our DFT code, r²SCAN DFPT Γ-point phonons with their ground state (7 atoms, 968 k-points): 51 s on 16 vCPUs (AMD EPYC).", "pydefect, finite-size charge corrections, 13 runs: 2 to 3 s each on 4 vCPUs, summing to 27 s.", "Its runs, timed or not, include those on the perfect crystal, and the semilocal search for the defect's structures."]}}